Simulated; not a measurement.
{"formula": "SbOF3", "space_group": "Imma", "property": "orbital make-up of the electronic states", "method": {"name": "r²SCAN+rVV10, with Löwdin's projections of the states", "program": "our DFT code", "known_error": "In our tests on 61 crystals, our DFT code and VASP agreed within 0.05 eV on a centre and 1 point on a share nine times in ten, but another choice of orbitals often changes a share by 10 to 60% of itself, and typically moves a centre by 0.1 eV, or by 0.3 for an early metal's d and 0.7 for a metal's p."}, "notes": ["Our DFT code projects the states on free atoms' orbitals, made orthogonal by Löwdin's method, and our own script averages over energy, so counts and shares are approximate.", "A shell's centre is the mean energy of the middle 80% of its filled states, over all its element's atoms, and its marks are the means around their 10% and 90% points. Its count includes its share of the bonds, so a formally empty shell has one too.", "What a shell has below the lowest energy that is counted, as in the 2s bands of N, O and F, is left out, so its count can be short.", "Energies are from the valence-band top, and states are counted down to −12 eV, or −17 for Sb 5s. A shell may have gaps between its marks, so its centre is a mean and needn't be a level. Weight in a distant band can pull a mark far out, and the centre too.", "The shares of the highest filled and the lowest empty state are means over any states that are degenerate with them. Those within 0.3 eV can differ, since a flatter band nearby can outweigh that state.", "The rest of the states lies in shells that aren't named, such as most elements' outer s, or in no orbital, as between the atoms.", "These states are calculated without spin–orbit coupling, which would split Sb 5p.", "The remaining notes are on the crystal's structure and ground state.", "The gap of a halide in r²SCAN+rVV10 is typically 25 to 35% too narrow, by our tests."], "caution": "The crystal's structure or ground state is in some doubt; see the notes after the results.", "structure": {"cell": {"a": 6.158, "b": 7.464, "c": 5.718}, "sites": [["Sb", "4c", 0.25, 0.25, 0.25], ["O", "4e", 0, 0.25, 0.0469], ["F", "4e", 0, 0.25, 0.4922], ["F", "8g", 0.25, -0.0022, 0.25]], "relaxed_in": "r²SCAN+rVV10", "starting_structure": "a calculated one from the Alexandria database"}, "values": {"filled_shells": {"Sb 5s": {"electrons_per_atom": 0.7, "centre_eV": -8.23, "lower_mark_eV": -9.2, "upper_mark_eV": -6.0}, "Sb 5p": {"electrons_per_atom": 0.9, "centre_eV": -4.99, "lower_mark_eV": -6.3, "upper_mark_eV": -2.7}, "O 2p": {"electrons_per_atom": 4.9, "centre_eV": -1.9, "lower_mark_eV": -5.7, "upper_mark_eV": -0.3}, "F 2p": {"electrons_per_atom": 5.5, "centre_eV": -3.29, "lower_mark_eV": -6.0, "upper_mark_eV": -1.7}}, "shares_within_0.3_eV_of_the_valence_band_top_percent": {"O 2p": 76, "F 2p": 22, "the rest": 1}, "shares_within_0.3_eV_of_the_conduction_band_bottom_percent": {"Sb 5s": 50, "F 2p": 20, "O 2p": 18, "Sb 5p": 1, "the rest": 12}, "shares_of_the_highest_filled_state_percent": {"O 2p": 75, "F 2p": 24, "the rest": 1}, "shares_of_the_lowest_empty_state_percent": {"Sb 5s": 52, "F 2p": 19, "O 2p": 17, "the rest": 12}}, "ground_state": {"method": "r²SCAN+rVV10", "program": "our DFT code", "energy_above_hull_meV_per_atom": 95, "magnetic_order": "none"}, "notes_on_the_results": {"notes": ["The remaining notes are on the crystal's structure and ground state.", "Another structure of this formula, one built by analogy with a form of IOF₃, in space group P2_12_12_1, whose strongest bonds, judged by their lengths, form a three-dimensional network, lies 89 meV per atom below the crystal."]}, "run_times": {"this_property": ["Our DFT code, r²SCAN+rVV10 single point with density of states (10 atoms, 6×6×6 k-mesh, 13×13×13 k-mesh for the density of states): 17 s on 16 vCPUs (Intel Xeon)."]}}